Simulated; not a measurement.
{"formula": "Sc3NiC4", "space_group": "Immm", "property": "electron–phonon coupling and superconductivity", "method": {"name": "Harmonic phonons and their coupling to the electrons by linear response in r²SCAN, without spin–orbit coupling, and then the isotropic Eliashberg equations, with an assumed μ* of 0.13, the conventional value (arXiv:cond-mat/9604124), which we take at the phonons' root mean square energy", "program": "dft", "known_error": "In our tests on 39 superconductors it gave 0.3 to 5.5 times the measured transition temperature, and typically 1.3 times, on 20 its λ was typically 1.5 times the value inferred from experiment, and a few metals that hardly superconduct, or don't, got transitions of up to 12 K."}, "notes": ["The mesh of phonons stands for a supercell 12 Å wide. The electrons' smearing of 0.4 eV, with which the phonons were calculated, can hide a weak charge-density wave. For the sums over the Fermi surface, the phonons and their coupling were interpolated onto a much denser mesh.", "A transition temperature of zero means that none was found down to 0.1 K."], "caution": "Some of these results are doubtful; see the notes after them.", "structure": {"cell": {"a": 3.446, "b": 4.353, "c": 11.843}, "sites": [["Sc", "2a", 0, 0, 0], ["Sc", "4j", 0.5, 0, 0.3126], ["Ni", "2c", 0.5, 0.5, 0], ["C", "8l", 0, 0.3329, 0.3759]], "relaxed_in": "r²SCAN", "starting_structure": "a calculated one from the Materials Project"}, "values": {"electron_phonon_coupling_lambda": 0.27, "lambda_by_the_element_that_moves": {"Sc": 0.08, "Ni": 0.03, "C": 0.16}, "three_lowest_branches_share_of_lambda_percent": 16, "most_strongly_coupled_share_of_the_zone_that_gives_half_of_lambda_percent": 37, "superconducting_temperature_K": 0.0, "superconducting_temperature_at_other_mu_star_K": {"0.10": 0, "0.16": 0}, "superconducting_temperature_anisotropic_K": 0.0, "sommerfeld_coefficient_with_phonon_enhancement_mJ_per_K2_per_mol_of_formula_units": 5.2, "states_of_both_spins_at_fermi_level_per_eV_per_atom": 0.22, "plasma_energy_eV": 2.6, "root_mean_square_fermi_speed_1e6_m_per_s": 0.37, "coupling_weighted_logarithmic_mean_phonon_energy_meV": 41, "coupling_weighted_root_mean_square_phonon_energy_meV": 50, "lambda_times_mean_square_phonon_energy_meV2": 680, "phonon_energy_below_which_half_of_lambda_lies_meV": 45, "highest_phonon_energy_meV": 130}, "measured": ["Measured: Sommerfeld coefficient 0.963 mJ/(K²·mol of atoms) (specific heat)."], "ground_state": {"method": "r²SCAN", "program": "dft", "energy_above_hull_meV_per_atom": 0, "magnetic_order": "none"}, "notes_on_the_results": {"notes": ["With an eighth of the points on the mesh for the Fermi surface, λ comes out 5% lower. The full mesh's density of states is within 3% of the converged one. The phonons' own mesh wasn't refined. The phonons were calculated directly at none of the wavevectors that would double the primitive cell, so an instability there could be missed."]}, "run_times": {"this_property": ["r²SCAN single point, 2 runs (8 atoms): 6 s (128 k-points) and 13 s (1,125 k-points) on 4 vCPUs (AMD EPYC).", "r²SCAN relaxation (8 atoms, 480 k-points, 2 steps): 6 s on 16 vCPUs (AMD EPYC).", "r²SCAN DFPT electron–phonon coupling with its ground state, Boltzmann resistivity and Eliashberg equations (8 atoms, 405 k-points, 15-point q-mesh, 7,680-point fine k- and q-mesh): 47 min on 60 vCPUs (Intel Xeon).", "Together these used 47 vCPU-hours."]}}